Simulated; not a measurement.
{"formula": "Au4ZnAl2", "space_group": "Pbam", "property": "electric field gradients and quadrupole couplings", "method": {"name": "r²SCAN", "program": "dft", "known_error": "These runs use's own PAW data, which differ from the ground state's."}, "notes": ["The gradients are for atoms at rest. Vzz is the tensor's principal value of largest size. A coupling is the size of eQVzz/h, for the isotope's tabulated quadrupole moment Q (Stone, IAEA, INDC(NDS)-0833, 2021). A site's number counts its element's sites in the structure's order.", "Spin–orbit coupling is left out, which can move the gradients at and beside Au. In our tests it moved some heavy elements' by next to nothing, and Bi's in Bi₂Se₃ by over half."], "caution": "Some of these results are doubtful; see the notes after them.", "values": {"sites": {"Au1": {"Vzz_1e21_V_per_m2": -15.0, "asymmetry": 0.11, "Vzz_axis": "along a (towards a neighbouring Au)", "isotope": "197Au", "quadrupole_coupling_size_MHz": 199, "highest_NQR_line_MHz": 99.6}, "Au2": {"Vzz_1e21_V_per_m2": -5.79, "asymmetry": 0.65, "Vzz_axis": "at 53° to its shortest bond (to Al)", "isotope": "197Au", "quadrupole_coupling_size_MHz": 76.5, "highest_NQR_line_MHz": 40.9}, "Zn": {"Vzz_1e21_V_per_m2": 5.76, "asymmetry": 0.03, "isotope": "67Zn", "quadrupole_coupling_size_MHz": 17.0, "highest_NQR_line_MHz": 5.1}, "Al": {"Vzz_1e21_V_per_m2": -0.67, "asymmetry": 0.86, "isotope": "27Al", "quadrupole_coupling_size_MHz": 2.39, "highest_NQR_line_MHz": 0.647}}}, "structure": {"cell": {"a": 5.527, "b": 10.62, "c": 4.233}, "sites": [["Au", "4g", 0.1445, 0.2318, 0], ["Au", "4h", 0.1992, 0.9012, 0.5], ["Zn", "2a", 0, 0, 0], ["Al", "4h", 0.151, 0.6321, 0.5]], "relaxed_in": "r²SCAN", "starting_structure": "a calculated one from the Alexandria database"}, "ground_state": {"method": "r²SCAN", "program": "dft", "energy_above_hull_meV_per_atom": 49, "magnetic_order": "none"}, "notes_on_the_results": {"notes": ["At Au1, a coarser mesh of k-points changes the gradient by 6%.", "At Au2, a coarser mesh of k-points changes the gradient by 17%.", "By Löwdin's projections in the DFT code, Au1's d orbitals hold 9.67 electrons, and dxy + dx²−y² − (dxz + dyz)/2 − dz² is −0.01, with z along the axis of Vzz; Au2's d orbitals hold 9.67 electrons, and dxy + dx²−y² − (dxz + dyz)/2 − dz² is +0.04, with z along the axis of Vzz. These counts move charge from anions to cations, so they compare only between sites with like neighbours, and to about 0.03 electron. A positive imbalance makes Vzz more positive, but uneven p orbitals, which aren't counted, often outweigh it.", "The gradient at Au1 and Au2 is less sure than the known error says. Those of linear gold(I) were 11 to 38% too small, and those of square-planar gold(III) up to 1.9 mm/s off, most of all where the measured one is near zero.", "At Zn and Al, a coarser mesh of k-points may change the gradient by up to a quarter, or by 0.04 × 10²¹ V/m² where it is small.", "Where the asymmetry is near 1, Vzz's sign and axis say little.", "The remaining notes are on the crystal's structure and ground state.", "The crystal's relaxation moved far from the starting structure."]}, "run_times": {"this_property": ["r²SCAN single point with electric field gradients (14 atoms, 780 k-points): 2.0 min on 4 vCPUs (Intel Xeon).", "r²SCAN single point with electric field gradients on a coarser k-mesh as a check (14 atoms, 378 k-points): 1.7 min on 4 vCPUs (Intel Xeon).", "r²SCAN single point (14 atoms, 378 k-points): 10 s on 16 vCPUs (AMD EPYC).", "Together these used 18 vCPU-minutes."]}}